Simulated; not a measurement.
{"formula": "BiCuPtS3", "space_group": "P2_12_12_1", "property": "point defect", "of": {"defect": "F on S's site", "site": ["S", "4a", 0.2392, 0.1266, 0.9109]}, "method": {"name": "r²SCAN supercell at one k-point, searched from several starting structures in PBEsol, corrected for its size, and set against HSE06's band edges", "program": "VASP 6.6.1, with our DFT code for the band edges and the permittivity, and pydefect 0.10.1 for the correction", "known_error": "Twenty donors' levels were 0.15 eV from measured ones on average, but the seven deeper than 0.1 eV were 0.4 off and the worst 1.4; formation energies were 0.5 eV off for Schottky and Frenkel pairs, nearly all in halides, and a like calculation of neutral oxygen vacancies was 0.8 eV off."}, "notes": ["F₂ is taken as no richer than at 1000 K and 1 bar, and all else is at 0 K.", "Only the nearest neighbours are listed, so longer bonds may be left out.", "The remaining notes are on the crystal's structure and ground state.", "The ground state's band edges weren't searched for again with spin–orbit coupling, so its gap with that may be too wide. The ground state's two gaps alone don't show whether spin–orbit coupling has inverted the bands.", "r²SCAN puts Cu's and Ag's filled d levels too high, so such a compound's gap is typically 0.6 to 1.1 eV too narrow, and can close.", "With spin–orbit coupling a gap in r²SCAN is usually too narrow, unless the bands are inverted, so it needn't be nearer the real one than the gap without."], "values": {"host_band_gap_eV": 1.28, "stable_charges": [1, -1], "transition_levels": [{"charges": "+1/-1", "above_valence_band_eV": 0.93, "below_conduction_band_eV": 0.34}], "formation_energy_with_fermi_level_at_valence_band_top_eV": {"+1": 0.67, "0": 1.77, "-1": 2.53}, "formation_energy_with_fermi_level_in_mid_gap_eV": 1.3, "growth_for_these_energies": {"favours_the_defect": "most", "chemical_potentials_from_elements_at_0_K_eV": {"F": -3.41, "S": -0.7}, "in_equilibrium_with": ["solid PtS from the Materials Project", "solid BiF₃ from the Materials Project", "solid PtBi₂ from the Materials Project", "solid PtCu₃ from the Materials Project"]}}, "structure": {"cell": {"a": 4.951, "b": 7.755, "c": 12.642}, "sites": [["Bi", "4a", 0.0901, 0.1191, 0.1307], ["Cu", "4a", 0.0226, 0.119, 0.4389], ["Pt", "4a", 0.0049, 0.6324, 0.7496], ["S", "4a", 0.2342, 0.6357, 0.9127], ["S", "4a", 0.2392, 0.1266, 0.9109], ["S", "4a", 0.2379, 0.3809, 0.704]], "relaxed_in": "r²SCAN", "starting_structure": "a calculated one from the Materials Project"}, "ground_state": {"method": "r²SCAN", "program": "our DFT code", "energy_above_hull_meV_per_atom": 0, "magnetic_order": "none"}, "notes_on_the_results": {"notes": ["Charges from +1 to −1 were calculated, in a supercell of 96 atoms whose images lie 12.6 Å apart. There, at one mean-value k-point, away from Γ, VASP relaxed 14 defect structures with PBEsol, and then, with r²SCAN, the best at each charge that the defect held. A relaxation stops, often at its first step in the second functional, once it is predicted to gain under 4 meV more in the first or 8 meV in the second, and that gain is counted. One that runs out of steps may have up to 50 meV left. The size correction (after Kumagai and Oba) uses a static permittivity of 26 to 30 by axis. Of three sites it is on the one that is lowest at a charge of +1, by 0.13 and 0.44 eV in PBEsol. Its other charges were started only there, and on another site its levels may differ.", "Aligned by the mean electrostatic potential, HSE06's valence-band top lies 0.56 eV below r²SCAN's, and its conduction-band bottom 0.04 eV above r²SCAN's, whose gap is 0.67 eV with the supercell's settings. These values leave out spin–orbit coupling, which narrows the ground state's gap by 0.21 eV. Unless it is said below, a deep level stays put while those edges move, so its depth changes by that edge's shift.", "The level (+1/−1) takes more than one electron at once (negative U), and there the charge 0 lies 0.17 eV higher.", "At a charge of +1, it has 1 Pt at 2.19 Å and 2 Bi at 2.44 to 3.05 Å, where S had 1 Cu at 2.27 Å, 1 Pt at 2.36 Å and 2 Bi at 2.68 to 2.88 Å (of which 1 Cu is now 3.28 Å away), and lies 0.4 Å off the site, and one Cu atom has moved 0.7 Å away from the defect's site. At a charge of −1, it has 2 Bi at 2.26 to 2.47 Å and 1 Cu at 2.29 Å, where S had 1 Cu at 2.27 Å, 1 Pt at 2.36 Å and 2 Bi at 2.68 to 2.88 Å (of which 1 Pt is now 3.38 Å away), and lies 1.0 Å off the site, and one Bi atom has moved 1.0 Å towards the defect's site.", "The following capture's numbers are only for information, and aren't settled, since its level may in truth be shallow. At a charge of −1 the defect can capture a hole from the valence-band top, which frees 0.76 eV. Its luminescence isn't settled, since with the atoms held the charge of 0 didn't stay on the defect, so these numbers are only for information. The atoms then move, by 17.1 amu^½ Å in mass-weighted distance, and give 0.29 eV to phonons, so the emission peaks at 0.48 eV. Of that relaxation, 0.02 eV is the correction for the cell's size, mostly for the ions' polarisation beyond it. The motion and its forces are only those within the cell. By the forces that set off that motion, the phonons' mean energy is 6 meV, and so the Huang–Rhys factor is 49. That makes the band 0.10 eV wide at half its height in the cold, and 0.29 eV at 300 K. The two states' parabolas cross 0.20 eV up, which is the classical barrier to capture without light. Any error in HSE06's gap passes into these energies. This capture is at the level (0/−1), 0.76 eV above the valence-band top and 0.51 eV below the conduction-band bottom. That isn't among the levels above, since the state at a charge of 0 misses being stable by 0.17 eV where it comes nearest. In that state, with one unpaired electron and 41% of the atoms' spin on two Bi and one Pt, it has 1 Pt at 2.20 Å and 2 Bi at 2.45 to 2.98 Å, where S had 1 Cu at 2.27 Å, 1 Pt at 2.36 Å and 2 Bi at 2.68 to 2.88 Å (of which 1 Cu is now 3.21 Å away), and lies 0.4 Å off the site.", "Not every starting structure settled in the search for a distortion that traps an electron at a charge of +1, so a lower state at a charge of 0 may have been missed. At a charge of −1 the extra electrons spread widely from each of the search's usual starting structures that settled in PBEsol, whose conduction band lies too low. So four distorted starting structures were relaxed again at a k-point where that band lies 0.25 eV higher. The lowest structure that kept those electrons localised was relaxed in r²SCAN at the usual k-point, and kept them there too."]}, "run_times": {"this_property": ["Our DFT code, r²SCAN single point (24 atoms, 24 k-points): 28 s on 4 vCPUs (AMD EPYC).", "Our DFT code, HSE06 single point with band energies (24 atoms, 54 k-points, bands at 7 k-points): 7.6 min on 32 vCPUs (AMD EPYC).", "Our DFT code, r²SCAN single point with band energies (24 atoms, 48 k-points, bands at 4 k-points): 53 s on 4 vCPUs (AMD EPYC).", "Our DFT code, r²SCAN DFPT Γ-point phonons, permittivity and Born charges with their ground state (24 atoms, 96 k-points, 288-point k-mesh for the density and further k-points of its own for the field's response): 14 min on 16 vCPUs (AMD EPYC).", "pydefect, finite-size charge corrections, 14 runs: 2 to 3 s each on 4 vCPUs, summing to 31 s.", "Its runs, timed or not, include those on the perfect crystal, and any on an element, but not those behind its hull of competing phases."]}}